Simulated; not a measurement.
{"formula": "YRuZn", "space_group": "Imma", "property": "Mössbauer parameters", "of": {"nucleus": "99Ru"}, "method": {"name": "r²SCAN", "program": "dft", "known_error": "In our tests its isomer shifts missed 11 measured ones by 0.06 mm/s on average, of a range of 1.9."}, "notes": ["The parameters are for atoms at rest. Velocities are for the γ ray of 89.4 keV. The coupling is eQVzz, for the excited level's tabulated quadrupole moment Q of +231 mb (Stone, IAEA, INDC(NDS)-0833, 2021).", "The hyperfine field rests on the calculated magnetic order, leaves out its orbital and dipolar parts, which can be as large, and isn't given as a value. In our tests on two oxides, with parallel spins, it was 0.9 and 2.9 times the measured one.", "The isomer shift is against Ru metal, from the density at the nucleus by a straight line that is fitted to the measured shifts of 11 sites. Four of those are complex ions, which we calculated in salts of our own choice. We haven't compared this nucleus's calculated couplings with measured ones.", "The gradients are those of the magnetic state, whose order, uneven filling of the orbitals or slight distortion can give a site a gradient or an asymmetry that the structure's symmetry forbids.", "The remaining notes are on the crystal's structure and ground state.", "r²SCAN can give a metal moments that are too large, or that the real one lacks, and can choose the wrong order."], "caution": "The crystal's structure or ground state is in some doubt; see the notes after the results.", "values": {"sites": {"Ru": {"isomer_shift_mm_per_s": -0.15, "quadrupole_coupling_mm_per_s": -0.4, "Vzz_1e21_V_per_m2": -5.17, "asymmetry": 0.23, "Vzz_axis": "at 45° to its shortest bond (to Zn)", "contact_hyperfine_field_T": null}}}, "structure": {"cell": {"a": 5.246, "b": 5.441, "c": 7.514}, "sites": [["Y", "4e", 0, 0.25, 0.6315], ["Ru", "4a", 0, 0, 0], ["Zn", "4c", 0.25, 0.25, 0.25]], "relaxed_in": "r²SCAN", "starting_structure": "a calculated one from the Alexandria database"}, "ground_state": {"method": "r²SCAN", "program": "dft", "energy_above_hull_meV_per_atom": 2, "magnetic_order": "ferromagnetic"}, "notes_on_the_results": {"notes": ["At Ru the calculation gives a contact hyperfine field of −15.6 T, counted as positive along the crystal's net spin moment.", "By Löwdin's projections, Ru's d orbitals hold 7.59 electrons, and dxy + dx²−y² − (dxz + dyz)/2 − dz² is +0.20, with z along the axis of Vzz. These counts move charge from anions to cations, so they compare only between sites with like neighbours, and to about 0.03 electron. A positive imbalance makes Vzz more positive, but uneven p orbitals, which aren't counted, often outweigh it.", "The remaining notes are on the crystal's structure and ground state.", "The ground state leaves out spin–orbit coupling, which is strong on Ru, and can change or remove the moments, and with them the order and any gap."]}, "run_times": {"this_property": ["r²SCAN single point with electric field gradients, 2 runs (6 atoms, spin-polarised): 35 s (12×12×12 k-mesh) and 52 s (3,888 k-points) on 16 vCPUs (AMD EPYC).", "r²SCAN single point (6 atoms, 1,008 k-points, spin-polarised): 30 s on 16 vCPUs (AMD EPYC).", "Together these used 31 vCPU-minutes."]}}